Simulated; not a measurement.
{"formula": "CdTcO4Br", "space_group": "C2/m", "property": "electric field gradients and quadrupole couplings", "method": {"name": "r²SCAN", "program": "dft", "known_error": "In our tests on 74 crystals, 83 quadrupole couplings of various elements lay typically 10% from the measured ones, and within 25% four times in five, though small ones can be far off."}, "notes": ["The gradients are for atoms at rest. Vzz is the tensor's principal value of largest size. A coupling is the size of eQVzz/h, for the isotope's tabulated quadrupole moment Q (Stone, IAEA, INDC(NDS)-0833, 2021). A site's number counts its element's sites in the structure's order.", "The remaining notes are on the crystal's structure and ground state.", "The gap of an oxide of Zn, Cd, In or tetravalent Sn in r²SCAN is often half the real one."], "structure": {"cell": {"a": 9.363, "b": 7.327, "c": 9.958, "beta": 119.72}, "sites": [["Cd", "4i", 0.1631, 0, 0.2027], ["Tc", "4i", 0.3592, 0, 0.6543], ["O", "4i", 0.2162, 0, 0.4609], ["O", "4i", 0.4473, 0, 0.3243], ["O", "8j", 0.1682, 0.3106, 0.2608], ["Br", "4i", 0.1624, 0, 0.9354]], "relaxed_in": "r²SCAN", "starting_structure": "a calculated one from the Alexandria database"}, "values": {"sites": {"Cd": {"Vzz_1e21_V_per_m2": 5.43, "asymmetry": 0.25}, "Tc": {"Vzz_1e21_V_per_m2": 0.68, "asymmetry": 0.42, "isotope": "99Tc", "quadrupole_coupling_size_MHz": 2.11, "highest_NQR_line_MHz": 0.346}, "O1": {"Vzz_1e21_V_per_m2": 4.53, "asymmetry": 0.01, "isotope": "17O", "quadrupole_coupling_size_MHz": 2.8, "highest_NQR_line_MHz": 0.84}, "O2": {"Vzz_1e21_V_per_m2": 4.67, "asymmetry": 0.13, "isotope": "17O", "quadrupole_coupling_size_MHz": 2.89, "highest_NQR_line_MHz": 0.864}, "O3": {"Vzz_1e21_V_per_m2": 4.82, "asymmetry": 0.12, "isotope": "17O", "quadrupole_coupling_size_MHz": 2.99, "highest_NQR_line_MHz": 0.894}, "Br": {"Vzz_1e21_V_per_m2": -23.7, "asymmetry": 0.23, "Vzz_axis": "along b", "isotope": "79Br", "quadrupole_coupling_size_MHz": 177, "highest_NQR_line_MHz": 89.3}}}, "ground_state": {"method": "r²SCAN", "program": "dft", "energy_above_hull_meV_per_atom": 8, "magnetic_order": "none"}, "notes_on_the_results": {"notes": ["By Löwdin's projections, Br's p orbital along the axis of Vzz holds 1.98 electrons, and the two across it 1.81 each on average. These counts move charge from anions to cations, so they compare only between sites with like neighbours, and to about 0.03 electron. In our tests an imbalance of under 0.2 electron followed the gradient poorly."]}, "run_times": {"this_property": ["r²SCAN single point with electric field gradients (14 atoms, 144 k-points): 23 s on 16 vCPUs (Intel Xeon).", "r²SCAN single point (14 atoms, 144 k-points): 11 s on 16 vCPUs (Intel Xeon).", "Together these used 9.1 vCPU-minutes."]}}